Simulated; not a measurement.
{"formula": "CuZn2AlSe4", "space_group": "I-42m", "property": "point defect", "of": {"defect": "Cu vacancy"}, "method": {"name": "DD-RSH-CAM supercell at one k-point, with the atoms held where r²SCAN left them after a search in PBEsol, and corrected for its size", "program": "VASP 6.6.1, with our DFT code for the band gap and the permittivities, and pydefect 0.10.1 for the correction", "known_error": "This sort of defect wasn't checked systematically, but donors' levels deeper than 0.1 eV were 0.4 eV from measured ones on average, and anion vacancies' 0.2 eV."}, "notes": ["Charges from +1 to −1 were calculated, in a supercell of 48 atoms whose images lie 10.5 Å apart. There, at one mean-value k-point, away from Γ, VASP relaxed six defect structures with PBEsol, and then, with r²SCAN, the best at each charge that the defect held. A relaxation stops, often at its first step in the second functional, once it is predicted to gain under 4 meV more in the first or 8 meV in the second, and that gain is counted. One that runs out of steps may have up to 50 meV left. The size correction (after Kumagai and Oba) uses a static permittivity of 9.3.", "A shallow level's depth isn't the hybrid's own, since the model takes its mass and permittivity from the study in r²SCAN.", "The remaining notes are on the crystal's structure and ground state.", "r²SCAN puts Cu's and Ag's filled d levels too high, so such a compound's gap is typically 0.6 to 1.1 eV too narrow, and can close."], "caution": "Some of these results are doubtful; see the notes after them.", "values": {"host_band_gap_eV": 2.99, "stable_charges": [0, -1], "transition_levels": [{"charges": "0/-1", "above_valence_band_eV": 0.11, "below_conduction_band_eV": 2.88, "kind": "shallow acceptor"}]}, "structure": {"cell": {"a": 5.633, "c": 11.182}, "sites": [["Cu", "2a", 0, 0, 0], ["Zn", "4d", 0, 0.5, 0.25], ["Al", "2b", 0, 0, 0.5], ["Se", "8i", 0.2485, 0.2485, 0.3781]], "relaxed_in": "r²SCAN", "starting_structure": "a calculated one, made by putting other elements into a structure from the Materials Project or the Crystallography Open Database and relaxing it with the learned potential PET-OMat"}, "ground_state": {"method": "r²SCAN", "program": "our DFT code", "energy_above_hull_meV_per_atom": 0, "magnetic_order": "none"}, "notes_on_the_results": {"notes": ["VASP then ran DD-RSH-CAM on two of the defect's structures and on the perfect cell, with the atoms held. Those are the states that were stable in r²SCAN or might become so, and the hybrid hasn't tested any other charge. The valence-band top is the perfect cell's highest level, moved by r²SCAN's step from its k-point to the true top, and the gap of 3.0 eV is DD-RSH-CAM's by our DFT code. DD-RSH-CAM's share of exact exchange falls from 100% at short range to 15% at long range, which is the inverse of the crystal's electronic permittivity, and is half way between at 0.4 Å. In our tests DD-RSH-CAM gives Cu₂O its measured gap, but makes those of CuCl, CuBr and CuI 0.5 to 0.8 eV too wide.", "As the Fermi level rises through the gap, the defect's charge goes from 0 to −1. (0/−1) is shallow: no deeper state of its hole was found, and a hydrogen-like model with a calculated band mass of 0.67 free-electron masses binds it by roughly 0.11 eV. No positive state was found to be stable in the gap.", "Counting from the valence-band top, the study from r²SCAN's energies, in HSE06's gap of 2.2 eV, has (0/−1) shallow, about 0.11 eV from the valence-band top by a hydrogen-like model.", "At a charge of −1, its 4 nearest Se (at first 2.42 Å away) move about 0.1 Å inwards.", "In DD-RSH-CAM some of the charge is in a band at a charge of 0, so that state is left out.", "These further numbers aren't settled. A state at a charge of 0 isn't counted, since some of the charge is in a band. If it is counted, then by DD-RSH-CAM's own states, at 0 and −1, (0/−1) lies 0.27 eV above the valence-band top. The energy of so spread a hole depends on the cell. At its one k-point, the perfect crystal's highest filled level lies 0.17 eV below the valence-band top, and the hole gains up to 0.27 eV by exchange with itself."]}, "run_times": {"this_property": ["Our DFT code, r²SCAN DFPT permittivity and Born charges with their ground state (8 atoms, 147 k-points, further k-points of its own for the field's response): 32 s on 16 vCPUs (AMD EPYC).", "Our DFT code, RPA@r²SCAN dielectric matrix at one q-point with its ground state (8 atoms, 4 k-points, 740 empty bands, 150 eV screening cutoff): 15 s on 16 vCPUs (AMD EPYC).", "Our DFT code, DD-RSH-CAM single point (8 atoms, 75 k-points): 38 s on 16 vCPUs (AMD EPYC).", "Our DFT code, r²SCAN single point (8 atoms, 75 k-points): 11 s on 4 vCPUs (AMD EPYC).", "Our DFT code, HSE06 single point (8 atoms, 75 k-points): 30 s on 16 vCPUs (AMD EPYC).", "Our DFT code, r²SCAN single point with band energies (8 atoms, 5×5×5 k-mesh, bands at 4 k-points): 12 s on 4 vCPUs (AMD EPYC).", "Our DFT code, r²SCAN DFPT Γ-point phonons, permittivity and Born charges with their ground state (8 atoms, 147 k-points, further k-points of its own for the field's response): 46 s on 16 vCPUs (AMD EPYC).", "pydefect, finite-size charge corrections, 6 runs: 2 s each on 4 vCPUs (AMD EPYC), summing to 12 s.", "Its runs, timed or not, include those on the perfect crystal, and the semilocal search for the defect's structures."]}}